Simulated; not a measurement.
{"material": "I4/mmm ZrH₂(112) on Fm-3m LaBi(100)", "family": "joints between two conductors", "design": {"substrate": "LaBi", "film": "ZrH2", "fit": 1}, "method": "One abrupt interface between two stoichiometric slabs in vacuum, at 0 K, with the film strained to the substrate. Indices are on the axes of each space group's standard setting. Each crystal was relaxed beforehand in r²SCAN+rVV10 in VASP. The learned potential PET-MAD ranked its faces and endings, and with D3 chose the arrangement, and but for magnetic metals and some other magnets set the film's thinning and inner displacements and each slab's far face, which DFT holds as they are. r²SCAN+rVV10 in our DFT code (PAW, 480 eV, dipole correction) relaxed up to 6 Å on each side of the interface, and the same atoms of each slab alone, for up to three pairs of endings. The values are those of the pair with the highest work of separation less the cost of its two cuts, which is the potential's less what the bare slabs gain in DFT.", "check_against_measurements": {"summary": "The works were compared with published values for 30 pairs. The 6 pairs of solid elements, whose values rest on estimated surface energies, were 0.27 J/m² off (root mean square), but the 24 of a metal on a carbide, nitride or boride, mostly measured as liquid drops and then raised by 28% (the median by which the solid metals' calculated surface energies exceed their liquids' measured surface tensions), were 1.3 J/m² too high on average, and their differences hardly beat predicting none (1.15 against 1.26 J/m²). The work functions of 41 faces, nearly all of elements, were 0.31 eV off, and 0.11 eV too low on average. Works between other compounds, and the distance, are unchecked. About a fifth of the library was added after this comparison: most of its magnets, ordered alloys and semimetals, every crystal of over 24 atoms, and those with Pr, Nd or a noble gas.", "properties": {"work of separation": {"bar": "missed, with an error in a change of 1.18 J/m², against a bar of 0.45 and 1.44 for predicting no change", "least_change_taken_as_resolved": "1.45 J/m²"}, "contact potential": {"bar": "missed, with an error in a change of 0.41 eV, against a bar of 0.30 and 0.82 for predicting no change", "least_change_taken_as_resolved": "0.45 eV"}}}, "warnings": ["Nothing tests how far the two crystals would react in time, or whether this interface could be grown. Other faces, endings or oxygen contents can give very different values."], "caution": "Some of these results are doubtful; see the notes after them.", "substrate": {"formula": "LaBi", "space_group": "Fm-3m", "lattice_lengths_A": [6.63, 6.63, 6.63], "face": "(100)", "cells_in_the_ending": 1, "outer_planes_before_relaxing": "LaBi, LaBi at 3.3 Å", "on_the_relaxed_bare_face": "each element's outermost atom lies at a depth of 0.0 Å for Bi and 0.2 Å for La", "bare_work_function_eV": 3.84}, "film": {"formula": "ZrH2", "space_group": "I4/mmm", "lattice_lengths_A": [3.508, 3.508, 4.443], "face": "(112)", "cells_in_the_ending": 1, "outer_planes_before_relaxing": "ZrH₂, ZrH₂ at 1.7 Å", "on_the_relaxed_bare_face": "each element's outermost atom lies at a depth of 0.0 Å for H and 0.3 Å for Zr", "note": "The lattice lengths are the unstrained crystal's, and the bare levels the strained film's.", "bare_work_function_eV": 3.17}, "fit": "4 cells of ZrH₂(112) on 3 of LaBi(100), with [11-1] along [001], in 65.9 Å² and 108 atoms; the film is strained by +0.2% and −0.4% in the plane and +0.1% along its normal", "values": {"work_of_separation_J_per_m2": 1.27, "shortest_distance_across_A": 2.65, "contact_potential_eV": -0.67}, "standard_errors": {}, "definitions": {"work_of_separation_J_per_m2": "The energy to part the interface into two relaxed slabs, with the film still strained.", "shortest_distance_across_A": "The shortest distance between an atom of the substrate and one of the film.", "contact_potential_eV": "The film's work function less the substrate's, on the bare faces that join."}, "search": ["the learned potential PET-MAD, with D3's dispersion, relaxed 32 placings, and has a work of separation of 1.57 J/m² for this one", "LaBi ends, before relaxing and in one cell of its face, in LaBi, LaBi at 3.3 Å", "ZrH₂ ends, before relaxing and in one cell of its face, in ZrH₂, ZrH₂ at 1.7 Å"], "other_endings": [], "bonding": "shortest distance across 2.65 Å (H–La, the film's atom first); contacts within 1.17 times their covalent radii and 0.7 Å of both atoms' shortest: H–La 6.1 per nm² at 2.65–2.74 Å, Zr–Bi 6.1 per nm² at 3.25–3.26 Å", "structure": {"cell_A": [[4.688, 4.688, 0.0], [-9.376, 4.688, 0.0], [0.0, 0.0, 35.84]], "symbols": "La Bi La Bi La Bi La Bi La Bi La Bi La Bi La Bi La Bi La Bi La Bi La Bi Zr H H Zr H H Zr H H Zr H H Zr H H Zr H H Zr H H Zr H H Zr H H Zr H H Zr H H Zr H H Zr H H Zr H H Zr H H Zr H H Zr H H Zr H H Zr H H Zr H H Zr H H Zr H H Zr H H Zr H H Zr H H Zr H H Zr H H Zr H H", "substrate_atoms": 24, "positions_from_the_learned_potential_A": [[-2.35, 7.05, 6.69], [-0.0, 4.7, 6.55], [-4.69, 4.7, 9.84], [-2.35, 7.04, 9.9], [-2.31, 7.01, 13.16], [-4.68, 4.69, 13.11], [-4.73, 4.76, 16.25], [-2.28, 6.99, 16.55], [2.34, 2.36, 6.69], [-4.69, 4.7, 6.55], [-0.0, 0.01, 9.84], [2.34, 2.35, 9.9], [2.33, 2.38, 13.16], [0.0, 0.01, 13.11], [-4.6, 9.31, 16.25], [2.32, 2.38, 16.56], [-2.35, 2.36, 6.69], [-0.0, 0.02, 6.55], [-0.0, 4.7, 9.84], [-2.35, 2.35, 9.9], [-2.34, 2.35, 13.2], [0.01, 4.69, 13.31], [0.03, 4.69, 16.62], [-2.33, 2.35, 16.82], [2.63, 3.76, 28.88], [-7.07, 6.44, 29.28], [-5.24, 4.61, 29.29], [-6.12, 5.56, 27.58], [-4.1, 5.89, 27.45], [-5.79, 7.57, 27.45], [2.75, 3.88, 25.82], [-6.9, 6.5, 25.85], [-5.18, 4.78, 25.85], [-5.95, 5.72, 24.2], [-3.9, 6.01, 24.19], [-5.66, 7.78, 24.2], [2.9, 4.01, 22.54], [-6.74, 6.63, 22.48], [-5.02, 4.91, 22.51], [-5.83, 5.81, 20.78], [-3.79, 6.1, 20.8], [-5.57, 7.88, 20.81], [2.92, 4.13, 19.22], [-6.81, 6.82, 19.35], [-4.89, 4.89, 18.9], [-3.23, 4.93, 28.88], [-3.55, 2.92, 29.28], [-1.72, 1.09, 29.29], [-2.6, 2.04, 27.58], [-0.59, 2.37, 27.45], [-2.27, 4.06, 27.45], [-3.11, 5.05, 25.82], [-3.39, 2.98, 25.85], [-1.66, 1.26, 25.85], [-2.44, 2.21, 24.2], [-0.38, 2.5, 24.19], [-2.15, 4.26, 24.2], [-2.96, 5.21, 22.55], [-3.28, 3.16, 22.56], [-1.48, 1.36, 22.57], [-2.33, 2.31, 20.94], [-0.28, 2.61, 20.88], [-2.04, 4.36, 20.88], [-2.85, 5.2, 19.2], [-3.24, 3.24, 19.42], [-1.4, 1.41, 19.41], [0.28, 1.41, 28.88], [-4.72, 8.78, 29.28], [-2.89, 6.95, 29.29], [-3.77, 7.9, 27.58], [-6.45, 3.54, 27.45], [-8.13, 5.23, 27.45], [0.4, 1.53, 25.82], [-4.56, 8.84, 25.85], [-2.84, 7.12, 25.85], [-3.61, 8.07, 24.2], [-6.24, 3.67, 24.19], [-8.01, 5.43, 24.2], [0.57, 1.68, 22.55], [-4.42, 8.99, 22.5], [-2.7, 7.28, 22.48], [-3.52, 8.18, 20.78], [-6.13, 3.76, 20.81], [-7.91, 5.54, 20.81], [0.57, 1.79, 19.22], [-4.43, 9.13, 18.9], [-2.51, 7.2, 19.34], [-0.89, 7.27, 28.88], [-1.21, 5.27, 29.28], [0.62, 3.44, 29.29], [-0.26, 4.39, 27.58], [1.76, 4.71, 27.45], [0.07, 6.4, 27.45], [-0.77, 7.39, 25.82], [-1.04, 5.32, 25.85], [0.68, 3.6, 25.85], [-0.09, 4.55, 24.2], [1.96, 4.84, 24.19], [0.2, 6.6, 24.2], [-5.32, 2.85, 22.54], [-0.91, 5.48, 22.51], [0.84, 3.74, 22.52], [0.01, 4.65, 20.82], [2.05, 4.94, 20.88], [0.29, 6.69, 20.88], [-5.19, 2.87, 19.21], [-0.8, 5.49, 19.05], [0.85, 3.85, 19.06]], "relaxed_positions_A": [[-2.35, 7.05, 6.69], [-0.0, 4.7, 6.55], [-4.69, 4.7, 9.84], [-2.35, 7.04, 9.9], [-2.32, 7.03, 13.17], [-4.67, 4.7, 13.11], [-4.73, 4.77, 16.31], [-2.27, 7.0, 16.56], [2.34, 2.36, 6.69], [-4.69, 4.7, 6.55], [-0.0, 0.01, 9.84], [2.34, 2.35, 9.9], [2.34, 2.37, 13.17], [-0.0, 0.02, 13.11], [-4.6, 9.33, 16.31], [2.32, 2.41, 16.56], [-2.35, 2.36, 6.69], [-0.0, 0.02, 6.55], [-0.0, 4.7, 9.84], [-2.35, 2.35, 9.9], [-2.34, 2.36, 13.21], [0.01, 4.7, 13.25], [0.03, 4.71, 16.62], [-2.32, 2.37, 16.79], [2.56, 3.69, 28.88], [-7.13, 6.37, 29.28], [-5.3, 4.54, 29.28], [-6.18, 5.49, 27.58], [-4.17, 5.82, 27.44], [-5.86, 7.51, 27.44], [2.68, 3.81, 25.82], [-6.97, 6.43, 25.84], [-5.25, 4.71, 25.84], [-6.02, 5.66, 24.19], [-3.97, 5.95, 24.19], [-5.73, 7.71, 24.19], [2.88, 3.98, 22.55], [-6.77, 6.6, 22.47], [-5.07, 4.9, 22.5], [-5.83, 5.8, 20.73], [-3.79, 6.1, 20.8], [-5.56, 7.87, 20.82], [2.95, 4.15, 19.25], [-6.8, 6.82, 19.33], [-4.9, 4.94, 18.95], [-3.3, 4.86, 28.88], [-3.62, 2.86, 29.28], [-1.79, 1.03, 29.28], [-2.67, 1.98, 27.58], [-0.65, 2.3, 27.44], [-2.34, 3.99, 27.44], [-3.18, 4.98, 25.82], [-3.45, 2.91, 25.84], [-1.73, 1.19, 25.84], [-2.5, 2.14, 24.19], [-0.45, 2.43, 24.19], [-2.21, 4.2, 24.19], [-2.99, 5.2, 22.55], [-3.31, 3.13, 22.56], [-1.51, 1.34, 22.56], [-2.33, 2.32, 20.93], [-0.29, 2.61, 20.89], [-2.03, 4.35, 20.88], [-2.84, 5.21, 19.21], [-3.21, 3.23, 19.39], [-1.41, 1.44, 19.38], [0.22, 1.35, 28.88], [-4.79, 8.72, 29.28], [-2.96, 6.89, 29.28], [-3.84, 7.84, 27.58], [-6.51, 3.48, 27.44], [-8.2, 5.16, 27.44], [0.34, 1.47, 25.82], [-4.62, 8.77, 25.84], [-2.9, 7.06, 25.84], [-3.67, 8.0, 24.19], [-6.31, 3.6, 24.19], [-8.07, 5.37, 24.19], [0.55, 1.65, 22.55], [-4.44, 8.95, 22.5], [-2.73, 7.25, 22.48], [-3.52, 8.18, 20.74], [-6.15, 3.76, 20.81], [-7.91, 5.53, 20.8], [0.57, 1.8, 19.23], [-4.39, 9.12, 18.96], [-2.5, 7.21, 19.33], [-0.96, 7.21, 28.88], [-1.27, 5.2, 29.28], [0.56, 3.37, 29.28], [-0.32, 4.32, 27.58], [1.69, 4.65, 27.44], [0.01, 6.34, 27.44], [-0.83, 7.33, 25.82], [-1.11, 5.26, 25.84], [0.61, 3.54, 25.84], [-0.16, 4.49, 24.19], [1.89, 4.78, 24.19], [0.13, 6.54, 24.19], [-5.35, 2.84, 22.54], [-0.93, 5.45, 22.5], [0.81, 3.71, 22.51], [0.01, 4.65, 20.8], [2.04, 4.95, 20.88], [0.3, 6.69, 20.88], [-5.18, 2.9, 19.23], [-0.79, 5.52, 19.06], [0.88, 3.85, 19.08]], "largest_force_eV_per_A": 0.026}, "notes_on_the_results": {"warnings": ["LaBi has few states at its Fermi level, which its faces, strain or doping can therefore move, and it's calculated without spin–orbit coupling."]}, "run_times": ["structure search with the learned potential PET-MAD and D3 (108 atoms): 163 s on 16 vCPUs (AMD EPYC).", "r²SCAN+rVV10 relaxation of a slab in our DFT code, 3 runs (24 to 108 atoms): 82 to 164 s each on 16 vCPUs (Intel Xeon).", "r²SCAN+rVV10 single point of a slab in our DFT code (108 atoms): 238 s on 60 vCPUs (AMD EPYC).", "r²SCAN+rVV10 single point of a slab in our DFT code, 2 runs (24 to 84 atoms): 131 to 180 s each on 16 vCPUs (Intel Xeon)."]}